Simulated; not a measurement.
{"material": "amorphous P₁₃S₆₃Se₂₄", "nominal_atomic_percent": {"P": 13.0, "S": 63.0, "Se": 24.0}, "how_its_cells_were_made": "A learned potential (a NEP) cooled 6 melts of about 100 atoms (starting temperature 1200 K) at 0.7 K/ps, under 0.3 GPa, and another, PET-MAD, annealed them. VASP, in r²SCAN+rVV10 without spin, then relaxed each glass's atoms and volume at 0 K. The melts were cooled under a load, which was chosen to bring six trial glasses near their measured densities. So fast a quench leaves more disorder than a real glass has, and the composition may really crystallise or unmix.", "cell": "Number 2 of 6. One cell's values scatter about the glass's.", "atoms_in_the_cell": {"P": 12, "S": 62, "Se": 24}, "structure": {"method": "A learned potential's quench, last relaxed in r²SCAN+rVV10 by our DFT code.", "cubic_cell_side_angstrom": 14.07, "positions_angstrom": {"P": [[5.47, 8.39, 11.39], [13.76, 13.59, 3.69], [6.63, 3.86, 1.88], [6.84, 1.08, 10.0], [12.19, 7.78, 4.5], [4.38, 6.06, 10.73], [1.71, 1.97, 4.33], [5.73, 6.27, 4.19], [6.45, 11.46, 0.69], [5.99, 1.42, 6.74], [1.15, 8.34, 2.95], [3.23, 7.68, 5.16]], "S": [[12.3, 9.46, 5.74], [4.8, 8.12, 3.75], [7.65, 0.48, 5.84], [11.94, 3.8, 12.42], [10.25, 8.0, 3.67], [3.6, 8.04, 10.43], [1.94, 8.17, 0.99], [6.82, 2.44, 3.15], [13.96, 4.14, 9.88], [13.18, 8.19, 2.61], [5.88, 13.97, 11.53], [10.21, 12.69, 4.57], [0.25, 8.35, 8.53], [6.08, 12.79, 2.32], [4.55, 11.43, 13.71], [1.93, 9.96, 3.71], [3.73, 11.18, 9.47], [13.51, 12.0, 2.29], [6.34, 10.1, 11.3], [5.83, 3.26, 14.06], [0.91, 6.58, 0.15], [7.93, 12.49, 13.65], [10.47, 7.28, 13.4], [4.34, 1.94, 0.53], [10.17, 2.72, 12.24], [1.17, 12.54, 11.4], [4.18, 5.91, 12.81], [7.1, 9.68, 1.07], [10.31, 9.76, 2.62], [3.04, 3.28, 3.37], [7.03, 0.23, 13.22], [10.38, 12.24, 6.69], [1.58, 0.31, 3.05], [10.0, 3.94, 2.44], [13.95, 10.93, 11.14], [5.23, 5.43, 2.27], [6.38, 6.71, 10.45], [13.73, 12.94, 5.5], [12.64, 3.39, 0.21], [9.1, 7.43, 8.57], [1.48, 6.74, 8.18], [5.15, 7.69, 13.36], [11.34, 2.62, 7.92], [12.38, 6.02, 5.24], [7.57, 6.13, 4.69], [9.6, 10.43, 7.01], [8.82, 0.39, 9.75], [10.97, 1.78, 6.06], [6.31, 9.77, 6.15], [3.73, 4.51, 9.82], [11.2, 13.94, 1.47], [2.77, 1.45, 6.09], [6.04, 3.3, 7.11], [1.05, 2.47, 10.08], [3.36, 12.56, 0.91], [4.54, 0.64, 5.36], [1.72, 6.64, 4.01], [14.07, 2.67, 4.93], [12.82, 13.02, 0.63], [4.2, 12.02, 2.7], [8.93, 12.4, 10.17], [4.72, 11.02, 6.11]], "Se": [[12.31, 11.53, 9.85], [10.61, 12.16, 11.5], [8.98, 2.23, 5.33], [8.37, 4.07, 9.48], [10.06, 8.67, 10.13], [0.22, 4.96, 7.84], [8.61, 4.23, 11.82], [12.31, 1.18, 2.9], [9.0, 8.44, 12.22], [8.96, 11.22, 3.63], [2.6, 3.12, 1.2], [13.93, 7.47, 12.48], [4.26, 5.71, 5.82], [0.24, 9.57, 6.67], [0.22, 1.05, 8.58], [11.85, 4.84, 1.73], [3.3, 10.13, 7.59], [10.04, 5.44, 8.54], [12.03, 0.93, 9.16], [12.18, 8.7, 13.38], [7.54, 10.52, 7.87], [2.2, 12.85, 9.5], [5.52, 14.07, 8.45], [8.44, 5.04, 1.21]]}}, "density": {"method": "The volume that VASP's r²SCAN+rVV10 gave after the learned potential's quench.", "known_error": "It was about 4% under the measured density in 32 chalcogenide glasses and films.", "g_per_cm3": 2.54}, "thermal_conductivity": {"method": "Calculated by the harmonic theory of Allen and Feldman, in r²SCAN+rVV10 without spin, by our plane-wave PAW DFT code. That relaxed the cell's atoms again at its volume, to 0.003 eV/Å, and found its force constants by perturbation theory, at 300 eV and Γ. They were interpolated to 4×4×4 wavevectors, with the long-ranged forces of the Born charges. A mode's diffusivity sums its couplings to the others by the heat flux, and we gave that sum's delta function a Gaussian's standard deviation of 0.62 meV, which is four spacings of the lower half of the modes. The modes have Bose–Einstein statistics, and the structure is frozen at every temperature. Anharmonicity, the long free paths of sound waves, any electrons' heat and a film's interfaces are left out.", "known_error": "It usually reads low, and it failed its check on changes. For about 35 chalcogenide glasses and films at room temperature, it gave a median of about 0.75 of the measured value, and 0.6 to 1.15 for eight in ten. Most bulk selenides read about 0.7, as did Ge₂Sb₂Te₅, the best-measured film, while one laboratory's films and two Te-rich glasses mostly read high. It followed the changes among bulk Ge–Ga–Se glasses, but among like tellurides it did worse than assuming none. Other temperatures are unchecked, and many such glasses soften or crystallise below 600 K.", "cautions": ["Some of these results are doubtful; see the notes after them."], "at_300_k_w_per_m_k": 0.132, "along_x_y_and_z_at_300_k_w_per_m_k": [0.17, 0.119, 0.108], "by_temperature_w_per_m_k": {"100 K": 0.119, "150 K": 0.126, "200 K": 0.129, "250 K": 0.131, "300 K": 0.132, "400 K": 0.134, "500 K": 0.134, "600 K": 0.135}, "notes_on_the_results": {"cautions": ["In this cell, some interpolated modes away from Γ are imaginary, and are left out."]}}, "dielectric_response": {"method": "Perturbation theory in r²SCAN+rVV10 by our DFT code, on one shifted k-point, with the ions' part from the harmonic modes at Γ. One soft mode can dominate that part in a cell.", "known_error": "These weren't checked against measurements, and defect levels in a quenched cell's gap can inflate them. In 99 chalcogenide cells the electronic constant was a median 6% above that of a method in VASP, and the static one 9%.", "electronic_dielectric_constant": 4.92, "static_dielectric_constant": 5.86, "mean_born_charges_e": {"P": 2.27, "S": -0.5, "Se": 0.14}}, "run_times": ["r²SCAN+rVV10 relaxation, perturbation theory with a field and Allen–Feldman sums in our DFT code (98 atoms): 576 s on 16 vCPUs (AMD EPYC)."]}